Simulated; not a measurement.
{"formula": "Rb2CuRhCl6", "space_group": "Fm-3m", "property": "relaxed structure and formation energy", "method": {"name": "r²SCAN", "program": "dft", "known_error": "On oxides and halides in our tests, it missed measured formation enthalpies by 0.07 eV per atom and volumes by 1% on average. Its competing phases and elements may have used any of our builds. Put on one zero, their energies agreed within 0.13 meV per atom in nine of ten, but about one magnetic run in fifty ended in another state."}, "notes": ["A learned potential took the relaxation's first steps, and DFT finished it. No distortion of lower symmetry was looked for, except any that an order of spins or orbitals brings, so the crystal may be unstable against one.", "The hull is built from a list of measured and predicted phases of these elements, in the same method. Most of those were relaxed by a learned potential and then loosely by DFT, which in a few left the potential's cell as it was.", "In our tests the cohesive energies of 22 transition metals missed by 0.4 eV per atom on average, and a compound carries its elements' errors in proportion.", "The formation energy is relative to bcc Rb, fcc Cu, fcc Rh and Cl₂ molecules.", "r²SCAN binds monovalent Cu in halides too weakly against divalent Cu and the metal, by 0.3 to 0.5 eV for each Cu atom in our tests against measurement. So it makes the real CuCl, CuBr and CuI unstable, and halides with less Cu too stable.", "r²SCAN puts Cu's and Ag's filled d levels too high, so such a compound's gap is typically 1 to 2 eV too narrow, and can close."], "caution": "Some of these results are doubtful; see the notes after them.", "structure": {"cell": {"a": 9.756}, "sites": [["Rb", "8c", 0.25, 0.25, 0.25], ["Cu", "4a", 0, 0, 0], ["Rh", "4b", 0.5, 0.5, 0.5], ["Cl", "24e", 0.2544, 0, 0]], "relaxed_in": "r²SCAN", "before_relaxation": {"source": "a calculated one from the Alexandria database", "space_group": "Fm-3m", "cell": {"a": 9.861}, "sites": [["Rb", "8c", 0.25, 0.25, 0.25], ["Cu", "4a", 0, 0, 0], ["Rh", "4b", 0.5, 0.5, 0.5], ["Cl", "24e", 0.2547, 0, 0]]}}, "values": {"formation_energy_eV_per_atom": -1.394, "energy_above_hull_meV_per_atom": 16, "cohesive_energy_eV_per_atom": 3.26, "band_gap_eV": 0.58, "gap_is_direct": false, "least_direct_gap_eV": 0.78, "density_g_per_cm3": 3.93, "volume_Å3_per_atom": 23.22, "magnetic_order": "none", "dimensions_of_bonding": 3, "is_polar": false, "nearest_neighbours_Å": {"Rh–Cl": 2.4, "Cu–Cl": 2.48, "Rb–Cl": 3.45}, "neighbours": {"Rb": "12 Cl at 3.45 Å [RbCl₁₂ cuboctahedron]", "Cu": "6 Cl at 2.48 Å [CuCl₆ octahedron]", "Rh": "6 Cl at 2.40 Å [RhCl₆ octahedron]", "Cl": "1 Rh at 2.40 Å, 1 Cu at 2.48 Å (Rh–Cl–Cu 180°) and 4 Rb at 3.45 Å"}, "lowest_mixture_of_other_formulas": [{"formula": "Rb3Rh2Cl9", "space_group": "P6_3/mmc", "share_of_atoms": 0.7, "formation_energy_eV_per_atom": -1.516, "structure_is_by_analogy": true}, {"formula": "Rb3Cu3Cl8", "space_group": "C2/c", "share_of_atoms": 0.233, "formation_energy_eV_per_atom": -1.408, "structure_is_by_analogy": true}, {"formula": "Cu", "share_of_atoms": 0.037}, {"formula": "Cu3Cl4", "space_group": "I-42m", "share_of_atoms": 0.029, "formation_energy_eV_per_atom": -0.693, "structure_is_from": "OQMD"}], "energy_above_that_mixture_meV_per_atom": 16}, "notes_on_the_results": {"notes": ["With a gap as narrow as this crystal's, r²SCAN can put the wrong valley lowest, as it does in Ge.", "Through its 6 Cl, Cu shares corners with 6 Rh. Through its 6 Cl, Rh shares corners with 6 Cu. That count leaves out Rb.", "Another structure of this formula, one built by analogy with a form of Rb₂LiRhCl₆, in space group P-3m1, lies 2 meV per atom below the crystal, which counts as a tie, and its volume is about 8% larger.", "No moments survive from a start with parallel spins.", "The band gap is indirect, from L to X. The least direct gap lies at X."]}, "run_times": {"relaxation_and_ground_state": ["The learned potential PET-MAD, first guess at the structure, which DFT may not use (10 atoms): 10 s on 4 vCPUs (AMD EPYC).", "r²SCAN single point, 2 runs (10 atoms): 9 s (6×6×6 k-mesh) and 10 s (4×4×4 k-mesh, spin-polarised) on 4 vCPUs (AMD EPYC).", "r²SCAN relaxation (10 atoms, 5×5×5 k-mesh, 3 steps): 8 s on 4 vCPUs (AMD EPYC).", "r²SCAN single point with band energies, 2 runs (10 atoms, 5×5×5 k-mesh): 7 s (bands at 6 k-points) and 9 s (bands at 29 k-points) on 4 vCPUs (AMD EPYC).", "Together these used 3.5 vCPU-minutes."]}}